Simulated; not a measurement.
{"formula": "(NO2)IrF6", "space_group": "Cmmm", "property": "magnetic ground state among collinear orders", "method": {"name": "r²SCAN+rVV10", "program": "dft", "known_error": "On insulators without a U in our tests, it told rightly whether a magnet has a net moment or is an antiferromagnet in 124 of 135, missed measured ordered moments by 0.4 μB on average, and gave an order to 9 of 22 that really have none. Its competing phases and elements may have used any of our builds. Put on one zero, their energies agreed within 0.13 meV per atom in nine of ten, but about one magnetic run in fifty ended in another state."}, "notes": ["The moments are spins alone, and a site's is that within a sphere whose radius is about 0.4 of its atom's shortest bond. That holds only a third to three quarters of a 4d or 5d ion's spin.", "A label such as F1 counts that element's sites, in the structure's order.", "The values with spin–orbit coupling rest on a further run, with no atom moved and the spins started along c. All the others leave it out.", "Without a U, the gap in r²SCAN+rVV10 of a compound with moments on an open d shell can be several times too narrow.", "The magnetic orders were compared without spin–orbit coupling, which is strong on Ir, and can change which is lowest."], "caution": "Some of these results are doubtful; see the notes after them.", "values": {"magnetic_order": "antiferromagnetic", "kind_of_order_is_decided_in_this_method": true, "net_moment_μB_per_formula_unit": 0.0, "site_moments_μB": {"Ir": [0.88, -0.88], "F1": [0.17, -0.17], "F2": [0.06, -0.06]}, "with_spin_orbit": {"sizes_of_spin_moments_μB": {"Ir": 0.78, "F": 0.09}}, "without_it_on_the_same_k_points": {"sizes_of_spin_moments_μB": {"Ir": 0.88, "F": {"from": 0.06, "to": 0.17}}}, "list_of_orders": [{"order": "the ground state's order (spins opposed in all of the Ir–Ir pairs at 4.70 Å, all at 5.64 Å and none at 6.57 Å)", "energy_meV_per_magnetic_atom": -1.4}, {"order": "spins opposed in all of the Ir–Ir pairs at 4.70 Å, none at 5.64 Å and none at 6.57 Å", "energy_meV_per_magnetic_atom": -1.1}, {"order": "spins opposed in half of the Ir–Ir pairs at 4.70 Å, all at 5.64 Å and all at 6.57 Å", "energy_meV_per_magnetic_atom": -1.0}, {"order": "spins opposed in half of the Ir–Ir pairs at 4.70 Å, none at 5.64 Å and all at 6.57 Å", "energy_meV_per_magnetic_atom": -0.8}, {"order": "parallel spins", "energy_meV_per_magnetic_atom": 0}]}, "structure": {"cell": {"a": 6.727, "b": 6.567, "c": 5.638}, "sites": [["Ir", "2a", 0, 0, 0], ["N", "2c", 0.5, 0, 0.5], ["O", "4j", 0, 0.3302, 0.5], ["F", "4i", 0, 0.2816, 0], ["F", "8o", 0.1938, 0, 0.247]], "relaxed_in": "r²SCAN+rVV10", "starting_structure": "a calculated one, made by putting other elements into a structure from the Materials Project or the Crystallography Open Database and relaxing it with the learned potential PET-OMat"}, "ground_state": {"method": "r²SCAN+rVV10", "program": "dft", "energy_above_hull_meV_per_atom": 0}, "notes_on_the_results": {"notes": ["By their coarse meshes of k-points, the list's energies can be several meV off.", "Spins are opposed in all of the Ir–Ir pairs at 4.70 Å and in all at 5.64 Å.", "This is the lowest state found from 12 collinear starts. The list's distances and energies, per Ir, are from rougher runs with fewer k-points, on the structure relaxed from parallel spins. With the full k-points, and relaxed only where that promised a gain, this state lies 1.4 meV per Ir below parallel spins. Relaxing this order promised next to no gain, so its structure is the one to which the parallel start relaxed. The list leaves out further states, from −0.8 up.", "By the formula's charges, its Ir has four 5d electrons, and in an octahedron spin–orbit coupling usually leaves such an ion with no moment (J = 0). So the real crystal may well have no moments on Ir, and no order of them. In our tests K₂OsBr₆ and Ba₂YIrO₆ kept their moments even with the coupling, though both are really non-magnetic (Warzanowski et al., doi:10.1103/PhysRevB.108.125120, 2023; and Hammerath et al., arXiv:1707.06027, 2017)."]}}